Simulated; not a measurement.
{"material": "amorphous SiO₂/largely crystalline HfO₂ with an oxide layer of 75% Dy and 25% Ta", "family": "dipole layers between amorphous silica and largely crystalline hafnia", "design": {"dopant": "Dy", "codopant": "Ta", "share": 25}, "added_cations_1e14_per_cm2": {"Dy": 5.44, "Ta": 1.81}, "method": "Learned potentials made this structure. NEP89 quenched the two films, and PET-MAD relaxed them, and then, with every mass set to 25 u, melted the middle of the stack at 5000 K, held it at 3200 K for 4.5 ps, cooled it to 1400 K in 9 ps and then to 100 K, and relaxed it. r²SCAN in our DFT code at 500 eV (PAW, Γ point, dipole correction) then relaxed it for up to 12 steps, towards 0.12 eV/Å. Atoms tagged 0 stayed where the potentials put them, and those tagged 2 moved as one body. The undoped stacks' and crystalline oxides' values were calculated beforehand in our DFT code, with the same PAW files. A threshold shift is the vacuum step of a blank, which is the same stack with a layer of HfO₂, less this stack's. The learned potential is poor for open 4f shells, so it melted Y in place of Dy, and only the DFT relaxation tells the two apart. There Dy is trivalent, with its 4f electrons held in the core, so their levels are left out of the gap.", "check_against_measurements": "This method missed its check: for six elements, differences between mean shifts were 0.32 V off, where 0.25 was allowed and predicting no change gives 0.44. That supports a large change's direction, and not its size. The other quantities are unchecked. Measured with Dy alone, in other stacks: about −0.25 V from a 1 nm cap, of which an unknown share reached the interface (Van Elshocht et al., Journal of Vacuum Science and Technology B 27, 209, 2009).", "limits": "There is no silicon channel, gate metal or fixed charge, and the layer was put at the interface by hand. The potentials have no explicit long-range electrostatics. PET-MAD's energies favour large dipoles more than r²SCAN's do, so it probably exaggerates differences between layers. The slab's free faces can set its gap. The melt's height is fixed by an assumed volume for each oxide, which the added thickness mostly repeats.", "note": "This is one small glass. Its step scatters from glass to glass by 0.6 to 1.2 V, depending on the layer, so only the mean of many is a prediction. A state's shares are as our DFT code divides it among the atoms, and another division would give other shares.", "caution": "Some of these results are doubtful; see the notes after them.", "zero_of_the_shifts": "The blank only adds HfO₂ to HfO₂, which should shift nothing, yet its vacuum step lies 0.26 ± 0.05 V from that of the stack with no layer, for an unknown cause. So the zero of these shifts is unsure by about that much, and those from the blank were mostly more negative than the measured ones.", "threshold_shift_of_all_cells_V": {"mean": -0.302, "standard_error": 0.072, "cells": 127, "mean_from_the_stack_with_no_layer": -0.039}, "r2SCAN": {"vacuum_step_hafnia_less_silica_eV": -1.494, "slab_gap_eV": 4.177, "highest_filled_state_shares": {"Si": 0.01, "O": 0.95, "Hf": 0.03, "Dy": 0.01, "Ta": 0.0}, "lowest_empty_state_shares": {"Si": 0.01, "O": 0.45, "Hf": 0.39, "Dy": 0.12, "Ta": 0.03}, "threshold_shift_V": -0.358, "largest_force_left_eV_per_angstrom": 0.536, "dopants": {"Dy": {"effective_coordination_number": 5.62, "oxygen_bond_angstrom": 2.266, "share_of_its_oxygens_on_Si": 0.41, "share_of_its_oxygens_on_Hf": 0.59}, "Ta": {"effective_coordination_number": 4.6, "oxygen_bond_angstrom": 1.921, "share_of_its_oxygens_on_Si": 0.3, "share_of_its_oxygens_on_Hf": 0.2}}, "Si_O_Si_bridges": 41, "oxygens_on_one_Si": 14, "O_O_bonds": 0}, "structure_from_the_learned_potentials": {"cell_angstrom": [10.5, 10.5, 29.0], "elements": "Si Si Si O O O O O Si O O O O O O O O O Si O Si O O O Si O O O O O Si O Si O O Si Si O Si Si Si O O O Si O O O Si O O Si O Si Si O O O O O O O O Si O O O Si Si O Si Si Hf O O Hf Hf O Hf O O O O O O Hf O Hf O Hf Hf O O Hf Hf O O O O Hf O O Hf O O O O Hf Hf Hf O Hf O O O O O Hf O O O O O Hf O Hf Hf O Hf O O O Hf O Hf O O O O O Hf O O O O O Dy O O O Dy O Dy O Ta Dy O O O O Dy O O Ta Dy O", "tags": "1010001100100101101101001010101101011000111101100110110100011001010110001221222122211212222212121222111211211122111121211121212211112222212111211111111111111111111111", "positions_angstrom": [[5.523, 9.52, 10.509], [5.356, 6.507, 5.925], [5.583, 1.569, 9.239], [4.18, 5.397, 5.764], [1.628, 4.806, 5.693], [1.114, 8.47, 7.859], [5.126, 2.248, 10.667], [7.374, 6.784, 12.138], [8.049, 5.33, 6.137], [6.78, 2.412, 8.59], [1.981, 9.776, 12.47], [6.089, 2.103, 6.073], [2.906, 4.525, 7.989], [3.406, 1.338, 12.464], [0.042, 10.028, 6.061], [10.048, 2.15, 15.903], [5.166, 7.623, 13.064], [6.75, 5.894, 5.332], [2.948, 5.554, 9.299], [6.506, 9.443, 11.773], [1.043, 8.726, 6.267], [5.527, 8.046, 9.825], [2.514, 9.02, 5.708], [9.442, 9.755, 8.393], [0.568, 0.855, 9.634], [4.476, 9.098, 7.611], [3.976, 9.936, 10.756], [7.927, 3.803, 6.646], [3.583, 10.002, 14.731], [8.487, 1.21, 6.842], [0.086, 4.968, 10.854], [1.994, 1.222, 10.346], [0.017, 8.71, 9.017], [1.729, 5.373, 15.074], [3.513, 2.834, 6.052], [2.757, 0.251, 11.443], [0.321, 1.543, 14.583], [0.571, 7.324, 5.607], [4.574, 1.642, 6.425], [4.758, 7.742, 8.445], [4.703, 2.263, 12.237], [9.8, 1.351, 10.512], [6.188, 0.112, 9.551], [5.712, 1.83, 13.429], [0.358, 5.767, 6.046], [0.176, 3.482, 11.509], [0.722, 9.723, 10.042], [5.62, 6.753, 7.508], [9.351, 6.058, 8.572], [1.49, 5.442, 10.141], [9.342, 4.949, 9.754], [4.083, 9.208, 6.031], [4.107, 5.326, 10.384], [2.751, 6.692, 15.026], [9.804, 0.37, 7.265], [9.698, 7.408, 9.43], [4.896, 7.964, 5.306], [0.142, 5.61, 7.667], [4.504, 1.344, 8.029], [9.788, 1.488, 13.278], [8.223, 6.578, 18.084], [0.369, 1.413, 7.969], [4.37, 0.25, 5.607], [6.638, 8.151, 12.741], [9.456, 5.36, 5.31], [7.805, 9.292, 17.797], [3.315, 7.041, 8.612], [2.179, 9.576, 14.089], [9.541, 2.323, 11.799], [8.207, 6.273, 7.458], [3.06, 4.377, 6.365], [7.349, 2.369, 7.054], [2.93, 3.792, 14.422], [10.018, 5.298, 23.638], [6.522, 8.104, 23.693], [8.185, 10.412, 19.549], [1.272, 9.256, 23.262], [10.02, 0.048, 23.639], [8.269, 4.005, 23.267], [6.775, 3.936, 19.388], [1.27, 7.786, 21.872], [1.268, 5.261, 21.68], [3.019, 5.298, 23.633], [9.195, 6.4, 14.983], [1.486, 8.954, 17.93], [3.02, 1.422, 22.163], [6.371, 1.181, 19.963], [8.272, 9.255, 23.266], [6.517, 2.855, 23.694], [6.519, 1.419, 22.169], [1.27, 4.006, 23.261], [8.268, 2.534, 21.88], [6.348, 3.218, 16.277], [3.021, 6.672, 22.163], [10.078, 2.412, 18.332], [4.778, 0.011, 21.681], [6.561, 6.415, 20.078], [3.021, 8.108, 23.689], [4.775, 5.262, 21.682], [4.77, 4.005, 23.264], [7.103, 0.429, 15.464], [3.476, 2.663, 15.945], [1.115, 5.151, 19.534], [8.271, 7.785, 21.877], [10.059, 6.408, 20.03], [3.043, 1.19, 19.877], [8.269, 5.258, 21.683], [2.924, 7.667, 18.292], [8.454, 5.136, 19.456], [4.737, 10.203, 19.58], [4.773, 7.786, 21.875], [10.018, 1.419, 22.166], [3.071, 6.111, 19.837], [10.023, 1.189, 20.024], [4.38, 3.413, 18.714], [9.106, 4.131, 17.63], [8.269, 0.009, 21.684], [6.522, 7.731, 18.393], [6.519, 5.296, 23.64], [1.496, 3.632, 18.14], [2.013, 7.935, 14.294], [9.904, 9.256, 19.54], [1.268, 0.011, 21.679], [1.24, 10.226, 19.541], [10.023, 8.107, 23.689], [5.008, 5.068, 19.605], [4.774, 9.256, 23.264], [1.268, 2.534, 21.872], [2.946, 2.189, 18.013], [4.0, 5.705, 14.413], [1.197, 1.098, 18.005], [10.056, 3.828, 19.867], [6.521, 6.669, 22.167], [4.771, 2.536, 21.874], [10.019, 6.67, 22.165], [6.52, 0.046, 23.642], [3.021, 0.048, 23.632], [6.523, 9.151, 19.916], [3.018, 2.858, 23.687], [4.788, 0.983, 17.747], [6.367, 2.418, 18.141], [4.711, 8.712, 18.152], [10.02, 2.857, 23.691], [1.147, 6.347, 17.93], [8.044, 2.801, 12.031], [4.143, 3.719, 12.759], [4.923, 0.919, 15.395], [10.072, 5.891, 12.113], [3.366, 7.138, 16.409], [2.982, 9.092, 19.932], [5.219, 5.668, 12.195], [1.324, 2.767, 14.186], [10.017, 7.912, 17.838], [9.255, 4.054, 14.067], [7.789, 9.166, 15.735], [5.86, 5.619, 15.821], [5.251, 6.047, 17.918], [1.055, 0.107, 14.742], [7.628, 8.634, 13.908], [8.213, 1.505, 18.175], [7.683, 2.505, 14.216], [9.569, 8.969, 15.938], [6.606, 7.671, 16.204], [8.63, 5.721, 13.397], [10.288, 4.589, 15.878], [6.82, 4.95, 13.889]]}, "structure_after_r2SCAN": {"cell_angstrom": [10.5, 10.5, 29.0], "elements": "Si Si Si O O O O O Si O O O O O O O O O Si O Si O O O Si O O O O O Si O Si O O Si Si O Si Si Si O O O Si O O O Si O O Si O Si Si O O O O O O O O Si O O O Si Si O Si Si Hf O O Hf Hf O Hf O O O O O O Hf O Hf O Hf Hf O O Hf Hf O O O O Hf O O Hf O O O O Hf Hf Hf O Hf O O O O O Hf O O O O O Hf O Hf Hf O Hf O O O Hf O Hf O O O O O Hf O O O O O Dy O O O Dy O Dy O Ta Dy O O O O Dy O O Ta Dy O", "tags": "1010001100100101101101001010101101011000111101100110110100011001010110001221222122211212222212121222111211211122111121211121212211112222212111211111111111111111111111", "positions_angstrom": [[5.623, 9.546, 10.501], [5.356, 6.507, 5.925], [5.62, 1.514, 9.19], [4.18, 5.397, 5.764], [1.628, 4.806, 5.693], [1.114, 8.47, 7.859], [5.175, 2.21, 10.578], [7.526, 6.736, 11.789], [8.049, 5.33, 6.137], [6.78, 2.412, 8.59], [2.066, 9.929, 12.373], [6.089, 2.103, 6.073], [2.906, 4.525, 7.989], [3.432, 1.598, 12.413], [0.042, 10.028, 6.061], [10.181, 2.25, 15.737], [5.636, 7.591, 13.232], [6.75, 5.894, 5.332], [2.96, 5.555, 9.274], [6.685, 9.426, 11.706], [1.043, 8.726, 6.267], [5.466, 8.045, 9.872], [2.514, 9.02, 5.708], [9.442, 9.755, 8.393], [0.625, 0.86, 9.596], [4.476, 9.098, 7.611], [4.148, 10.099, 10.861], [7.927, 3.803, 6.646], [3.751, 10.011, 14.551], [8.487, 1.21, 6.842], [0.134, 5.038, 10.826], [2.074, 1.254, 10.244], [0.017, 8.71, 9.017], [1.912, 5.413, 14.904], [3.513, 2.834, 6.052], [2.864, 0.426, 11.409], [0.454, 1.683, 14.418], [0.571, 7.324, 5.607], [4.574, 1.642, 6.425], [4.758, 7.742, 8.445], [4.893, 2.276, 12.155], [9.867, 1.391, 10.452], [6.271, 0.057, 9.448], [5.914, 1.686, 13.225], [0.358, 5.767, 6.046], [0.258, 3.545, 11.44], [0.742, 9.738, 10.016], [5.62, 6.753, 7.508], [9.351, 6.058, 8.572], [1.52, 5.511, 10.101], [9.356, 4.971, 9.768], [4.083, 9.208, 6.031], [4.141, 5.3, 10.32], [2.758, 6.787, 14.651], [9.804, 0.37, 7.265], [9.694, 7.413, 9.421], [4.896, 7.964, 5.306], [0.142, 5.61, 7.667], [4.504, 1.344, 8.029], [9.891, 1.591, 13.158], [8.517, 6.679, 17.782], [0.369, 1.413, 7.969], [4.37, 0.25, 5.607], [7.002, 8.091, 12.55], [9.456, 5.36, 5.31], [8.162, 9.36, 17.423], [3.315, 7.041, 8.612], [2.292, 9.712, 13.98], [9.601, 2.406, 11.688], [8.207, 6.273, 7.458], [3.06, 4.377, 6.365], [7.349, 2.369, 7.054], [3.084, 3.852, 14.131], [10.309, 5.338, 23.283], [6.812, 8.145, 23.339], [8.507, 10.442, 19.206], [1.563, 9.296, 22.908], [10.311, 0.088, 23.284], [8.56, 4.046, 22.912], [7.015, 4.032, 19.045], [1.561, 7.826, 21.517], [1.559, 5.302, 21.325], [3.31, 5.339, 23.279], [9.549, 6.489, 15.023], [1.817, 9.006, 17.558], [3.311, 1.463, 21.809], [6.635, 1.209, 19.644], [8.563, 9.295, 22.912], [6.808, 2.896, 23.34], [6.81, 1.459, 21.814], [1.56, 4.046, 22.907], [8.558, 2.575, 21.526], [6.542, 2.724, 15.953], [3.312, 6.713, 21.809], [10.33, 2.456, 18.038], [5.069, 0.052, 21.326], [6.823, 6.487, 19.72], [3.312, 8.149, 23.334], [5.066, 5.303, 21.327], [5.061, 4.046, 22.909], [7.465, 0.348, 14.952], [3.679, 2.717, 15.619], [1.395, 5.209, 19.193], [8.562, 7.826, 21.523], [10.361, 6.464, 19.67], [3.306, 1.219, 19.548], [8.56, 5.299, 21.329], [3.237, 7.714, 17.933], [8.715, 5.202, 19.12], [5.0, 10.243, 19.241], [5.063, 7.827, 21.521], [10.309, 1.46, 21.812], [3.352, 6.186, 19.501], [10.315, 1.212, 19.694], [4.605, 3.485, 18.405], [9.284, 4.17, 17.386], [8.56, 0.05, 21.329], [6.834, 7.809, 18.047], [6.81, 5.336, 23.286], [1.719, 3.691, 17.778], [1.962, 8.082, 14.135], [10.215, 9.29, 19.164], [1.559, 0.052, 21.325], [1.54, 10.261, 19.184], [10.314, 8.148, 23.335], [5.272, 5.165, 19.224], [5.064, 9.296, 22.91], [1.559, 2.575, 21.518], [3.191, 2.263, 17.671], [3.86, 5.908, 13.743], [1.467, 1.153, 17.68], [10.339, 3.887, 19.561], [6.812, 6.71, 21.813], [5.061, 2.577, 21.52], [10.31, 6.711, 21.811], [6.811, 0.086, 23.288], [3.312, 0.089, 23.278], [6.826, 9.208, 19.546], [3.309, 2.899, 23.333], [5.001, 1.006, 17.484], [6.597, 2.436, 17.905], [4.995, 8.789, 17.78], [10.311, 2.898, 23.336], [1.474, 6.398, 17.584], [8.11, 2.9, 11.885], [4.58, 3.781, 12.697], [5.221, 0.89, 15.202], [10.208, 6.007, 12.074], [3.625, 7.191, 15.934], [3.27, 9.093, 19.583], [5.453, 5.7, 11.943], [1.394, 2.957, 14.029], [10.346, 7.934, 17.456], [9.361, 4.227, 13.898], [8.222, 9.211, 15.378], [5.665, 6.313, 15.286], [5.459, 6.192, 17.538], [1.277, 0.324, 14.624], [8.216, 8.296, 13.598], [8.473, 1.541, 17.904], [7.82, 2.621, 14.078], [10.001, 9.163, 15.633], [6.855, 7.921, 15.893], [8.8, 5.959, 13.412], [10.525, 4.606, 15.675], [6.989, 5.212, 13.876]]}, "notes_on_the_results": {"known_limit": "Where our DFT code holds a lanthanide's 4f shell in the core, it uses pslibrary's PAW files with an added f projector. That projector was set by agreement with VASP, so a repeat in VASP isn't wholly independent. "}, "run_times": ["melt and quench of 2 cells with the learned potential PET-MAD, 64 runs (166 atoms): 2,088 to 6,981 s each on 4 vCPUs (AMD EPYC, Intel Xeon).", "r²SCAN relaxation in our DFT code, 127 runs (166 atoms): 126 to 1,321 s each on 16 vCPUs (AMD EPYC, Intel Xeon).", "HSE06 single point in our DFT code, 4 runs (166 atoms): 553 to 970 s each on 16 vCPUs (AMD EPYC, Intel Xeon)."]}